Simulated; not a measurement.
{"formula": "ScU3O10", "space_group": "P-1", "property": "orbital make-up of the electronic states", "method": {"name": "r²SCAN+U (U = 1 eV on uranium), with Löwdin's projections of the states", "program": "dft", "known_error": "We haven't tested it with a U on an f shell, and without a U another choice of orbitals often changes a share by 10 to 60% of itself, and typically moves a centre by 0.1 eV, or by 0.3 for an early metal's d and 0.7 for a metal's p."}, "notes": ["The DFT code projects the states on free atoms' orbitals, made orthogonal by Löwdin's method, and our own script averages over energy, so counts and shares are approximate.", "A shell's centre is the mean energy of the middle 80% of its filled states, over all its element's atoms, and its marks are the means around their 10% and 90% points. Its count includes its share of the bonds, so a formally empty shell has one too.", "What a shell has below the lowest energy that is counted, as in the 2s bands of N, O and F, is left out, so its count can be short.", "Energies are from the valence-band top, and states are counted down to −12 eV. A shell may have gaps between its marks, so its centre is a mean and needn't be a level. Weight in a distant band can pull a mark far out, and the centre too.", "The U lowers the filled states of the shell that it acts on and raises the empty ones, so these figures depend on its size.", "In reality the 5f states of U are much changed by spin–orbit coupling and by correlation, which are left out, so their figures are only a rough guide.", "The shares of the highest filled and the lowest empty state are means over any states that are degenerate with them. Those within 0.3 eV can differ, since a flatter band nearby can outweigh that state.", "The rest of the states lies in shells that aren't named, such as most elements' outer s, or in no orbital, as between the atoms. Most metals' empty p shells aren't projected on, so their neighbours' counts and shares take in part of that weight.", "The d shells of Sc and U are wide enough to take in part of the neighbours' states, so their weight in the filled states can be too high.", "The remaining notes are on the crystal's structure and ground state.", "The ground state's moments on uranium are the spins alone, without the orbital moments that spin–orbit coupling brings. The real moments on uranium, and their order, may be quite different, or they may vanish.", "In our tests on UO₂, CeO₂ and CeF₃, the gap in r²SCAN+U was about 1 to 3 eV too narrow (against the measured gaps in Chen and Kaltsoyannis, J. Phys. Chem. C 126, 11426, 2022; Lukens et al., Chemical Science, 2023; and Itoh et al., Journal of Luminescence, 2009).", "With spin–orbit coupling a gap in r²SCAN+U is usually too narrow, so it needn't be nearer the real one than the gap without.", "r²SCAN+U can choose the wrong magnetic order, or give one to a crystal that really has none."], "caution": "The crystal's structure or ground state is in some doubt; see the notes after the results.", "structure": {"cell": {"a": 5.56, "b": 5.631, "c": 7.682, "alpha": 70.46, "beta": 70.75, "gamma": 72.84}, "sites": [["Sc", "1a", 0, 0, 0], ["U", "1b", 0, 0, 0.5], ["U", "2i", 0.4688, 0.5471, 0.2339], ["O", "2i", 0.1064, 0.8988, 0.2484], ["O", "2i", 0.2325, 0.327, 0.3494], ["O", "2i", 0.2942, 0.2373, 0.868], ["O", "2i", 0.3056, 0.6867, 0.9599], ["O", "2i", 0.3228, 0.7057, 0.5372]], "relaxed_in": "r²SCAN+U (U = 1 eV on uranium)", "starting_structure": "a guess, made by putting other elements into another crystal's structure, and relaxing or resizing it with learned potentials"}, "values": {"filled_shells": {"Sc 3d": {"electrons_per_atom": 1.1, "centre_eV": -3.7, "lower_mark_eV": -5.2, "upper_mark_eV": -2.0}, "U 6d": {"electrons_per_atom": 1.6, "centre_eV": -4.32, "lower_mark_eV": -5.3, "upper_mark_eV": -2.8}, "U 5f": {"electrons_per_atom": 2.5, "centre_eV": -2.73, "lower_mark_eV": -4.1, "upper_mark_eV": -0.4}, "O 2p": {"electrons_per_atom": 4.5, "centre_eV": -3.33, "lower_mark_eV": -5.0, "upper_mark_eV": -1.7}}, "shares_within_0.3_eV_of_the_valence_band_top_percent": {"U 5f": 99, "O 2p": 1}, "shares_within_0.3_eV_of_the_conduction_band_bottom_percent": {"U 5f": 96, "O 2p": 2, "U 6d": 1, "Sc 3d": 1, "the rest": 1}, "shares_of_the_highest_filled_state_percent": {"U 5f": 99, "O 2p": 1}, "shares_of_the_lowest_empty_state_percent": {"U 5f": 97, "Sc 3d": 1, "O 2p": 1, "U 6d": 1}}, "ground_state": {"method": "r²SCAN+U", "program": "dft", "energy_above_hull_meV_per_atom": 0, "magnetic_order": "antiferromagnetic", "kind_of_order_is_decided_in_this_method": false}, "notes_on_the_results": {"notes": ["The remaining notes are on the crystal's structure and ground state.", "The magnetic order is undecided, since the lowest states are too close to rank with confidence.", "The electrons with a U may settle in several states, and this is the lowest that a search found in this cell."]}, "run_times": {"this_property": ["r²SCAN+U single point with density of states (28 atoms, 60 k-points, 480-point k-mesh for the density of states, spin-polarised): 2.9 min on 16 vCPUs (AMD EPYC)."]}}